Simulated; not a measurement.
{"formula": "TaOI2", "space_group": "C2/m", "property": "point defect", "of": {"defect": "F on O's site"}, "method": {"name": "r²SCAN+rVV10 supercell at one k-point, searched from several starting structures in PBEsol, relaxed in VASP, given its energies by single points in our DFT code, corrected for its size, and set against HSE06's band edges", "program": "VASP 6.6.1 for the supercells' structures, with our DFT code for their energies, our DFT code for the band edges and the permittivity, and pydefect 0.10.1 for the correction", "known_error": "Twenty donors' levels were 0.15 eV from measured ones on average, but the seven deeper than 0.1 eV were 0.4 off and the worst 1.4; formation energies were 0.5 eV off for Schottky and Frenkel pairs, nearly all in halides, and a like calculation of neutral oxygen vacancies was 0.8 eV off. All those tests but the oxygen vacancies' had VASP's energies for the supercells, and not our DFT code's. The cells weren't relaxed again in our DFT code, which would usually change the energies only slightly."}, "notes": ["Charges from +1 to −1 were calculated, in a supercell of 48 atoms whose images lie 10.9 Å apart. There, at one mean-value k-point, away from Γ, VASP relaxed ten defect structures with PBEsol, and then, with r²SCAN+rVV10, the best at each charge that the defect held. A relaxation stops, often at its first step in the second functional, once it is predicted to gain under 4 meV more in the first or 8 meV in the second, and that gain is counted. One that runs out of steps may have up to 50 meV left. The size correction (after Kumagai and Oba) uses a static permittivity of 6 to 43 by axis.", "Only the nearest neighbours are listed, so longer bonds may be left out.", "The remaining notes are on the crystal's structure and ground state.", "The gap of a halide in r²SCAN+rVV10 is typically 25 to 35% too narrow, by our tests."], "caution": "Some of these results are doubtful; see the notes after them.", "values": {"host_band_gap_eV": 1.68, "stable_charges": [1, 0], "further_charges_may_be_stable": true, "transition_levels": [{"charges": "+1/0", "above_valence_band_eV": 1.63, "below_conduction_band_eV": 0.05, "kind": "shallow donor"}], "formation_energy_with_fermi_level_at_valence_band_top_eV": {"+1": -1.0, "0": 0.63}, "formation_energy_with_fermi_level_in_mid_gap_eV": -0.16, "growth_for_these_energies": {"chemical_potentials_from_elements_at_0_K_eV": {"F": -4.45, "O": -4.29}, "in_equilibrium_with": ["solid Ta₃I₇ from the Materials Project", "solid Ta₂O₅ (structure by analogy)", "solid Ta₃O₇F from the Materials Project"]}}, "structure": {"cell": {"a": 15.443, "b": 3.864, "c": 7.461, "beta": 105.29}, "sites": [["Ta", "4i", 0.0004, 0, 0.2945], ["O", "4i", 0.5007, 0, 0.2874], ["I", "4i", 0.1263, 0, 0.0679], ["I", "4i", 0.1547, 0, 0.5863]], "relaxed_in": "r²SCAN+rVV10", "starting_structure": "a measured one from the Crystallography Open Database"}, "ground_state": {"method": "r²SCAN+rVV10", "program": "our DFT code", "energy_above_hull_meV_per_atom": 0, "magnetic_order": "none"}, "notes_on_the_results": {"notes": ["Aligned by the mean electrostatic potential, HSE06's valence-band top lies 0.36 eV below r²SCAN+rVV10's, and its conduction-band bottom 0.20 eV above r²SCAN+rVV10's, whose gap is 1.12 eV with the supercell's settings. These values leave out spin–orbit coupling, which narrows the ground state's gap by 0.04 eV. Unless it is said below, a deep level stays put while those edges move, so its depth changes by that edge's shift.", "The formation energies and levels are from single points in our DFT code with r²SCAN+rVV10, at the same k-point, on the structures that VASP relaxed: the perfect cell's and the defect's at charges of +1, 0 and −1. The elements' energies are our DFT code's too, as the chemical potentials are. The structures, the spins, the orbitals that decide which states count and the band masses are VASP's. So are r²SCAN's own gap and band edges above.", "The level (+1/0) is shallow: no deeper state of its electron was found by a search that began in PBEsol, and a hydrogen-like model with a calculated band mass of 0.82 free-electron masses binds it by roughly 0.049 eV.", "At a charge of +1, it has 2 Ta at 2.04 Å, where O had 2 Ta at 1.93 Å.", "By these energies the crystal can't form from I₂ and O₂ at 1000 K and 1 bar (−1.06 eV for I and −1.10 eV for O), so the growth that needs the least of those gases is taken, whether or not it is the best.", "At a charge of −1 the extra electrons spread widely from each of the search's usual starting structures that settled in PBEsol, whose conduction band lies too low. So three distorted starting structures were relaxed again at a k-point where that band lies 0.42 eV higher. None gave a settled structure with those electrons localised in the gap. A DX centre isn't ruled out.", "With the Fermi level at the valence-band top, the formation energy is 2.54 eV at a charge of −1. By these runs that charge is never stable, and in a larger cell the defect may not keep it.", "With the Fermi level less than 1.00 eV above the valence-band top its energy is below zero, so it would form until it had pushed the Fermi level back."]}, "run_times": {"this_property": ["Our DFT code, r²SCAN single point (8 atoms, 48 k-points): 9 s on 4 vCPUs (Intel Xeon Platinum 8375C).", "Our DFT code, r²SCAN single point (8 atoms, 200 k-points): 3 s on one H100 GPU.", "Our DFT code, r²SCAN single point with band energies, 4 runs (8 atoms): from 5 s (48 k-points, bands at 10 k-points) to 16 s (48 k-points, bands at 109 k-points) on 4 vCPUs, summing to 38 s.", "Our DFT code, HSE06 single point with band energies (8 atoms, 80 k-points, bands at 4 k-points): 2.5 min on 16 vCPUs (AMD EPYC).", "Our DFT code, r²SCAN DFPT Γ-point phonons, permittivity and Born charges with their ground state (8 atoms, 120 k-points, further k-points of its own for the field's response): 5 s on one H100 GPU.", "pydefect, finite-size charge corrections, 12 runs: 2 to 4 s each on 4 vCPUs, summing to 28 s.", "Our DFT code, r²SCAN+rVV10 single point, 4 runs (48 atoms, 1 k-point): from 21 s to 61 s (spin-polarised) on 4 vCPUs (Intel Xeon), summing to 2.3 min.", "Our DFT code, r²SCAN+rVV10 single point with band energies (8 atoms, 96 k-points, bands at 4 k-points): 8 s on 4 vCPUs (Intel Xeon).", "Its runs, timed or not, include those on the perfect crystal, and any on an element, but not those behind its hull of competing phases."]}}